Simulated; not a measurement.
{"material": "Al₀.₁₈₇₅Ga₀.₈₁₂₅As₀.₈₇₅P₀.₁₂₅/Ge on GaAs(110)", "family": "junctions between semiconductors of different families", "design": {"substrate": "GaAs", "face": "110", "first": "Al0.1875Ga0.8125As0.875P0.125", "second": "Ge"}, "junction": "Al₀.₁₈₇₅Ga₀.₈₁₂₅As₀.₈₇₅P₀.₁₂₅/Ge on GaAs(110)", "substrate": "GaAs", "face": "110", "method": "VASP. Each layer is strained to the substrate's lattice and relaxed in r²SCAN+rVV10. Its band edges are HSE06's, plus the shift that spin–orbit coupling gives the valence edge in r²SCAN. A superlattice of the two, relaxed in r²SCAN, lines them up. An alloy's conduction edge is the centre of its lowest unfolded valley. Its valence edge comes from the centre of its cell's three top levels, split again by the standard three-band formula, with its parents' calculated splitting under this strain and the cell's own strength of spin–orbit coupling.", "check_against_measurements": {"summary": "Against 14 measured junctions between families, the barrier for holes missed by 0.38 eV on average and by up to 0.75. Ten have germanium or its tin alloy as one side, six of them from one laboratory, and all ten steps came out too large in size. Only two join a III–V to a II–VI, and both came out about 0.2 eV too small. The other two, with silicon and copper chloride, came out 0.6 eV too small, and silicon-rich layers were left out of these rules after that was seen. Ten were measured on (001), where the offset depends on the interface's make-up, and all were calculated on (110). Barriers for electrons missed by 0.34 on average, their changes were no better than predicting none, and the gaps weren't scored.", "properties": {"barrier for holes": {"bar": "missed, with values 0.38 eV off on average against a bar of 0.34, though its error in a change is 0.17 where predicting no change has 0.49", "least_change_taken_as_resolved": "0.65 eV"}}, "failed": {"barrier for electrons": "an error in a change of 0.34 eV, against a bar of 0.17 and 0.33 for predicting no change"}}, "limits": "The atoms are at rest and the interfaces abrupt. Each layer is taken as coherent and uniform, whether or not it could be grown so. This method's gaps are mostly too small, by up to about 0.3 eV in cubic III–V compounds, 0.5 in cubic II–VI ones and 0.9 in ZnO, so it can close a narrow gap that is really open. Real interfaces between families mix and dope each other, which is left out. Against the centre of the top levels in cells of 256 atoms, in r²SCAN without spin–orbit coupling, an alloy's valence edge was mostly within 0.04 eV, but up to 0.12 too low in alloys of very unlike anions, whose highest, partly localised level lay up to 0.18 above it. The small cell also mixes the valleys, so the conduction edge can lie 0.3 eV above the cell's lowest level, and is then uncertain by about 0.1.", "definition": "A barrier is the step in energy that a carrier meets in passing from the first layer into the second, as the mean of the superlattice's two interfaces. For electrons it is the second layer's conduction edge less the first's, and for holes the first layer's valence edge less the second's.", "barriers_eV": {"HSE06": {"electrons": -0.162, "holes": -0.731}, "HSE06 with spin–orbit coupling": {"electrons": -0.162, "holes": -0.742}}, "alignment_as_calculated": "of type I, with both carriers in the second layer, though its smaller barrier is near enough to zero for the method's error to change the type", "first_layer": {"material": "Al0.1875Ga0.8125As0.875P0.125", "cell": "one special quasirandom structure of 32 atoms", "unstrained_a_by_Vegards_law_A": 5.627, "mean_strain_in_plane_percent": 0.43, "strain_along_growth_axis_percent": -0.19, "mean_tensile_stress_in_plane_GPa": 0.7, "mean_bond_lengths_A": {"Al–As": 2.449, "Al–P": 2.38, "Ga–As": 2.45, "Ga–P": 2.389}, "band_gap_eV": {"HSE06": 1.699, "HSE06 with spin–orbit coupling": 1.615}, "HSE06_valleys_above_conduction_edge_eV": {"Γ": [0.0], "L": [0.22, 0.21, 0.28, 0.27], "Δ": [0.33, 0.34, 0.35], "X": [0.34, 0.34, 0.34]}, "splitting_of_top_two_valence_bands_from_its_parents_under_this_strain_eV": 0.032, "small_cells_own_highest_level_above_the_valence_edge_eV": 0.003, "structure_before_relaxing": {"cell_A": [[7.992, 0.0, 0.0], [0.0, 11.302, 0.0], [0.0, 0.0, 7.937]], "symbols": ["Al", "As", "Al", "As", "Ga", "As", "Ga", "As", "Ga", "As", "Al", "As", "Ga", "As", "Ga", "P", "Ga", "As", "Ga", "As", "Ga", "As", "Ga", "As", "Ga", "As", "Ga", "As", "Ga", "P", "Ga", "As"], "positions_A": [[0.0, 0.0, 0.992], [0.0, 1.413, 2.977], [1.998, 2.826, 2.977], [1.998, 4.238, 0.992], [0.0, 0.0, 4.961], [0.0, 1.413, 6.945], [1.998, 2.826, 6.945], [1.998, 4.238, 4.961], [0.0, 5.651, 0.992], [0.0, 7.064, 2.977], [1.998, 8.476, 2.977], [1.998, 9.889, 0.992], [0.0, 5.651, 4.961], [0.0, 7.064, 6.945], [1.998, 8.476, 6.945], [1.998, 9.889, 4.961], [3.996, 0.0, 0.992], [3.996, 1.413, 2.977], [5.994, 2.826, 2.977], [5.994, 4.238, 0.992], [3.996, 0.0, 4.961], [3.996, 1.413, 6.945], [5.994, 2.826, 6.945], [5.994, 4.238, 4.961], [3.996, 5.651, 0.992], [3.996, 7.064, 2.977], [5.994, 8.476, 2.977], [5.994, 9.889, 0.992], [3.996, 5.651, 4.961], [3.996, 7.064, 6.945], [5.994, 8.476, 6.945], [5.994, 9.889, 4.961]]}, "structure_after_relaxing": {"cell_A": [[7.992, 0.0, 0.0], [0.0, 11.302, 0.0], [0.0, 0.0, 7.943]], "symbols": ["Al", "As", "Al", "As", "Ga", "As", "Ga", "As", "Ga", "As", "Al", "As", "Ga", "As", "Ga", "P", "Ga", "As", "Ga", "As", "Ga", "As", "Ga", "As", "Ga", "As", "Ga", "As", "Ga", "P", "Ga", "As"], "positions_A": [[0.002, -0.015, 0.986], [0.008, 1.402, 2.986], [2.003, 2.833, 2.98], [2.006, 4.253, 0.988], [0.042, -0.047, 4.975], [0.007, 1.405, 6.945], [1.998, 2.829, 6.948], [2.008, 4.255, 4.969], [0.005, 5.661, 0.988], [0.011, 7.079, 2.985], [2.003, 8.514, 3.025], [2.004, 9.876, 0.986], [-0.002, 5.65, 4.968], [0.005, 7.082, 6.942], [2.044, 8.474, 6.906], [2.006, 9.88, 4.974], [3.995, -0.006, 0.991], [3.986, 1.403, 2.986], [5.986, 2.822, 2.987], [5.986, 4.251, 0.984], [3.954, -0.04, 4.966], [3.989, 1.405, 6.942], [5.994, 2.815, 6.941], [5.985, 4.253, 4.972], [3.991, 5.697, 0.947], [3.986, 7.076, 2.986], [5.99, 8.469, 2.98], [5.988, 9.877, 0.982], [3.998, 5.688, 5.008], [3.988, 7.076, 6.941], [5.945, 8.436, 6.946], [5.986, 9.879, 4.972]]}}, "second_layer": {"material": "Ge", "cell": "four atoms", "unstrained_a_by_Vegards_law_A": 5.65, "mean_strain_in_plane_percent": 0.02, "strain_along_growth_axis_percent": 0.04, "mean_tensile_stress_in_plane_GPa": -0.0, "mean_bond_lengths_A": {"Ge–Ge": 2.447}, "band_gap_eV": {"HSE06": 0.806, "HSE06 with spin–orbit coupling": 0.711}, "HSE06_valleys_above_conduction_edge_eV": {"L": [0.0, 0.0, -0.0, -0.0], "Γ": [0.08], "Δ": [0.24, 0.24, 0.24], "X": [0.44, 0.44, 0.44]}, "r2SCAN_splitting_of_top_two_valence_bands_eV": 0.002, "structure_before_relaxing": {"cell_A": [[3.996, 0.0, 0.0], [0.0, 5.651, 0.0], [0.0, 0.0, 3.995]], "symbols": ["Ge", "Ge", "Ge", "Ge"], "positions_A": [[0.0, 0.0, 0.999], [0.0, 1.413, 2.996], [1.998, 2.826, 2.996], [1.998, 4.238, 0.999]]}, "structure_after_relaxing": {"cell_A": [[3.996, 0.0, 0.0], [0.0, 5.651, 0.0], [0.0, 0.0, 3.997]], "symbols": ["Ge", "Ge", "Ge", "Ge"], "positions_A": [[0.0, 0.0, 0.999], [-0.0, 1.413, 2.998], [1.998, 2.826, 2.998], [1.998, 4.238, 0.999]]}}, "superlattice_before_relaxing": {"cell_A": [[7.992, 0.0, 0.0], [0.0, 11.302, 0.0], [0.0, 0.0, 31.873]], "symbols": ["Al", "As", "Al", "As", "Ga", "As", "Ga", "As", "Ga", "As", "Al", "As", "Ga", "As", "Ga", "P", "Ga", "As", "Ga", "As", "Ga", "As", "Ga", "As", "Ga", "As", "Ga", "As", "Ga", "P", "Ga", "As", "Al", "As", "Al", "As", "Ga", "As", "Ga", "As", "Ga", "As", "Al", "As", "Ga", "As", "Ga", "P", "Ga", "As", "Ga", "As", "Ga", "As", "Ga", "As", "Ga", "As", "Ga", "As", "Ga", "P", "Ga", "As", "Ge", "Ge", "Ge", "Ge", "Ge", "Ge", "Ge", "Ge", "Ge", "Ge", "Ge", "Ge", "Ge", "Ge", "Ge", "Ge", "Ge", "Ge", "Ge", "Ge", "Ge", "Ge", "Ge", "Ge", "Ge", "Ge", "Ge", "Ge", "Ge", "Ge", "Ge", "Ge", "Ge", "Ge", "Ge", "Ge", "Ge", "Ge", "Ge", "Ge", "Ge", "Ge", "Ge", "Ge", "Ge", "Ge", "Ge", "Ge", "Ge", "Ge", "Ge", "Ge", "Ge", "Ge", "Ge", "Ge", "Ge", "Ge", "Ge", "Ge", "Ge", "Ge", "Ge", "Ge"], "positions_A": [[0.002, 11.287, 0.986], [0.008, 1.402, 2.986], [2.003, 2.833, 2.98], [2.006, 4.253, 0.988], [0.042, 11.255, 4.975], [0.007, 1.405, 6.945], [1.998, 2.829, 6.948], [2.008, 4.255, 4.969], [0.005, 5.661, 0.988], [0.011, 7.079, 2.985], [2.003, 8.514, 3.025], [2.004, 9.876, 0.986], [7.99, 5.65, 4.968], [0.005, 7.082, 6.942], [2.044, 8.474, 6.906], [2.006, 9.88, 4.974], [3.995, 11.296, 0.991], [3.986, 1.403, 2.986], [5.986, 2.822, 2.987], [5.986, 4.251, 0.984], [3.954, 11.262, 4.966], [3.989, 1.405, 6.942], [5.994, 2.815, 6.941], [5.985, 4.253, 4.972], [3.991, 5.697, 0.947], [3.986, 7.076, 2.986], [5.99, 8.469, 2.98], [5.988, 9.877, 0.982], [3.998, 5.688, 5.008], [3.988, 7.076, 6.941], [5.945, 8.436, 6.946], [5.986, 9.879, 4.972], [0.002, 11.287, 8.928], [0.008, 1.402, 10.928], [2.003, 2.833, 10.923], [2.006, 4.253, 8.931], [0.042, 11.255, 12.918], [0.007, 1.405, 14.888], [1.998, 2.829, 14.891], [2.008, 4.255, 12.911], [0.005, 5.661, 8.931], [0.011, 7.079, 10.928], [2.003, 8.514, 10.968], [2.004, 9.876, 8.928], [7.99, 5.65, 12.91], [0.005, 7.082, 14.885], [2.044, 8.474, 14.849], [2.006, 9.88, 12.917], [3.995, 11.296, 8.933], [3.986, 1.403, 10.929], [5.986, 2.822, 10.929], [5.986, 4.251, 8.927], [3.954, 11.262, 12.909], [3.989, 1.405, 14.885], [5.994, 2.815, 14.883], [5.985, 4.253, 12.914], [3.991, 5.697, 8.889], [3.986, 7.076, 10.928], [5.99, 8.469, 10.923], [5.988, 9.877, 8.925], [3.998, 5.688, 12.951], [3.988, 7.076, 14.883], [5.945, 8.436, 14.888], [5.986, 9.879, 12.915], [0.0, 0.0, 16.884], [0.0, 1.413, 18.883], [1.998, 2.826, 18.883], [1.998, 4.238, 16.884], [0.0, 0.0, 20.881], [0.0, 1.413, 22.88], [1.998, 2.826, 22.88], [1.998, 4.238, 20.881], [0.0, 0.0, 24.878], [0.0, 1.413, 26.876], [1.998, 2.826, 26.876], [1.998, 4.238, 24.878], [0.0, 0.0, 28.875], [0.0, 1.413, 30.873], [1.998, 2.826, 30.873], [1.998, 4.238, 28.875], [0.0, 5.651, 16.884], [0.0, 7.064, 18.883], [1.998, 8.477, 18.883], [1.998, 9.889, 16.884], [0.0, 5.651, 20.881], [0.0, 7.064, 22.88], [1.998, 8.477, 22.88], [1.998, 9.889, 20.881], [0.0, 5.651, 24.878], [0.0, 7.064, 26.876], [1.998, 8.477, 26.876], [1.998, 9.889, 24.878], [0.0, 5.651, 28.875], [0.0, 7.064, 30.873], [1.998, 8.477, 30.873], [1.998, 9.889, 28.875], [3.996, 0.0, 16.884], [3.996, 1.413, 18.883], [5.994, 2.826, 18.883], [5.994, 4.238, 16.884], [3.996, 0.0, 20.881], [3.996, 1.413, 22.88], [5.994, 2.826, 22.88], [5.994, 4.238, 20.881], [3.996, 0.0, 24.878], [3.996, 1.413, 26.876], [5.994, 2.826, 26.876], [5.994, 4.238, 24.878], [3.996, 0.0, 28.875], [3.996, 1.413, 30.873], [5.994, 2.826, 30.873], [5.994, 4.238, 28.875], [3.996, 5.651, 16.884], [3.996, 7.064, 18.883], [5.994, 8.477, 18.883], [5.994, 9.889, 16.884], [3.996, 5.651, 20.881], [3.996, 7.064, 22.88], [5.994, 8.477, 22.88], [5.994, 9.889, 20.881], [3.996, 5.651, 24.878], [3.996, 7.064, 26.876], [5.994, 8.477, 26.876], [5.994, 9.889, 24.878], [3.996, 5.651, 28.875], [3.996, 7.064, 30.873], [5.994, 8.477, 30.873], [5.994, 9.889, 28.875]]}, "superlattice_after_relaxing": {"cell_A": [[7.992, 0.0, 0.0], [0.0, 11.302, 0.0], [0.0, 0.0, 31.873]], "symbols": ["Al", "As", "Al", "As", "Ga", "As", "Ga", "As", "Ga", "As", "Al", "As", "Ga", "As", "Ga", "P", "Ga", "As", "Ga", "As", "Ga", "As", "Ga", "As", "Ga", "As", "Ga", "As", "Ga", "P", "Ga", "As", "Al", "As", "Al", "As", "Ga", "As", "Ga", "As", "Ga", "As", "Al", "As", "Ga", "As", "Ga", "P", "Ga", "As", "Ga", "As", "Ga", "As", "Ga", "As", "Ga", "As", "Ga", "As", "Ga", "P", "Ga", "As", "Ge", "Ge", "Ge", "Ge", "Ge", "Ge", "Ge", "Ge", "Ge", "Ge", "Ge", "Ge", "Ge", "Ge", "Ge", "Ge", "Ge", "Ge", "Ge", "Ge", "Ge", "Ge", "Ge", "Ge", "Ge", "Ge", "Ge", "Ge", "Ge", "Ge", "Ge", "Ge", "Ge", "Ge", "Ge", "Ge", "Ge", "Ge", "Ge", "Ge", "Ge", "Ge", "Ge", "Ge", "Ge", "Ge", "Ge", "Ge", "Ge", "Ge", "Ge", "Ge", "Ge", "Ge", "Ge", "Ge", "Ge", "Ge", "Ge", "Ge", "Ge", "Ge", "Ge", "Ge"], "positions_A": [[0.001, 11.266, 0.996], [0.011, 1.319, 3.029], [2.002, 2.743, 2.991], [1.997, 4.194, 1.01], [0.046, 11.173, 5.006], [0.008, 1.331, 6.965], [1.998, 2.756, 6.948], [2.01, 4.183, 4.968], [0.001, 5.631, 0.97], [0.014, 6.999, 3.005], [2.003, 8.429, 3.045], [2.002, 9.846, 1.03], [7.991, 5.576, 4.985], [0.004, 7.008, 6.957], [2.044, 8.397, 6.916], [2.008, 9.802, 4.987], [3.996, 11.283, 0.958], [3.984, 1.317, 3.007], [5.988, 2.725, 3.006], [5.994, 4.192, 1.028], [3.953, 11.185, 4.985], [3.989, 1.331, 6.956], [5.995, 2.739, 6.944], [5.985, 4.179, 4.976], [3.994, 5.632, 0.981], [3.984, 6.994, 3.025], [5.991, 8.381, 2.987], [5.99, 9.845, 1.011], [3.999, 5.615, 5.04], [3.989, 7.004, 6.964], [5.944, 8.363, 6.949], [5.987, 9.804, 4.974], [0.003, 11.212, 8.943], [0.009, 1.327, 10.941], [2.003, 2.757, 10.917], [2.007, 4.18, 8.929], [0.046, 11.161, 12.92], [0.009, 1.353, 14.867], [1.998, 2.797, 14.922], [2.01, 4.172, 12.902], [0.005, 5.586, 8.942], [0.012, 7.003, 10.94], [2.004, 8.433, 10.958], [2.004, 9.803, 8.929], [7.991, 5.563, 12.917], [0.007, 7.042, 14.868], [2.051, 8.451, 14.867], [2.009, 9.797, 12.895], [3.996, 11.22, 8.945], [3.987, 1.329, 10.94], [5.987, 2.745, 10.924], [5.987, 4.177, 8.926], [3.955, 11.173, 12.911], [3.988, 1.355, 14.87], [5.995, 2.78, 14.911], [5.985, 4.168, 12.904], [3.992, 5.621, 8.903], [3.987, 7.0, 10.939], [5.991, 8.392, 10.919], [5.99, 9.804, 8.925], [3.999, 5.604, 12.957], [3.989, 7.027, 14.869], [5.94, 8.408, 14.923], [5.988, 9.795, 12.907], [0.001, -0.001, 16.905], [-0.001, 1.5, 18.853], [2.0, 2.919, 18.877], [2.003, 4.277, 16.846], [-0.001, 0.084, 20.858], [-0.0, 1.49, 22.863], [1.998, 2.903, 22.88], [1.996, 4.312, 20.882], [-0.001, 0.078, 24.862], [-0.0, 1.49, 26.86], [1.997, 2.905, 26.879], [1.997, 4.316, 24.878], [-0.001, 0.099, 28.867], [-0.003, 1.442, 30.906], [1.993, 2.853, 30.826], [1.998, 4.33, 28.874], [0.003, 5.68, 16.906], [-0.002, 7.148, 18.869], [1.997, 8.56, 18.873], [2.009, 9.9, 16.833], [-0.0, 5.727, 20.865], [-0.0, 7.141, 22.864], [1.997, 8.556, 22.874], [1.997, 9.968, 20.873], [-0.0, 5.73, 24.864], [-0.001, 7.144, 26.861], [1.996, 8.558, 26.884], [1.997, 9.966, 24.878], [-0.0, 5.742, 28.861], [-0.004, 7.09, 30.895], [1.997, 8.499, 30.843], [1.995, 9.981, 28.884], [3.995, 0.02, 16.924], [3.997, 1.505, 18.871], [5.991, 2.923, 18.87], [5.988, 4.277, 16.831], [3.996, 0.08, 20.865], [3.995, 1.489, 22.867], [5.993, 2.903, 22.879], [5.995, 4.313, 20.879], [3.995, 0.078, 24.865], [3.995, 1.49, 26.862], [5.993, 2.905, 26.881], [5.993, 4.316, 24.879], [3.995, 0.091, 28.864], [3.997, 1.45, 30.891], [5.997, 2.859, 30.836], [5.992, 4.331, 28.878], [3.992, 5.712, 16.854], [3.997, 7.151, 18.85], [5.994, 8.563, 18.888], [5.983, 9.9, 16.851], [3.995, 5.724, 20.85], [3.995, 7.14, 22.854], [5.993, 8.555, 22.879], [5.994, 9.969, 20.884], [3.995, 5.731, 24.859], [3.995, 7.145, 26.86], [5.994, 8.557, 26.88], [5.993, 9.966, 24.879], [3.995, 5.743, 28.862], [3.998, 7.091, 30.9], [5.993, 8.503, 30.83], [5.995, 9.982, 28.875]]}, "run_times": ["r²SCAN+rVV10 relaxation of a strained layer in VASP, 2 runs (4 to 32 atoms): 121 to 883 s each on 16 vCPUs (AMD EPYC, Intel Xeon).", "r²SCAN and HSE06 levels of a strained layer in VASP, 2 runs (4 to 32 atoms): 413 to 1,205 s each on 16 vCPUs (AMD EPYC).", "r²SCAN levels of a strained layer, without and with spin–orbit coupling, in VASP, 2 runs (4 to 32 atoms): 45 to 669 s each on 16 vCPUs (AMD EPYC).", "r²SCAN relaxation of the superlattice in VASP (128 atoms): 1,751 s on 60 vCPUs (AMD EPYC)."]}